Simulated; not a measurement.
{"formula": "Ba3Hf2TiO9", "space_group": "P-3m1", "property": "orbital make-up of the electronic states", "method": {"name": "r²SCAN, with Löwdin's projections of the states", "program": "our DFT code", "known_error": "In our tests on 61 crystals, our DFT code and VASP agreed within 0.05 eV on a centre and 1 point on a share nine times in ten, but another choice of orbitals often changes a share by 10 to 60% of itself, and typically moves a centre by 0.1 eV, or by 0.3 for an early metal's d and 0.7 for a metal's p."}, "notes": ["Our DFT code projects the states on free atoms' orbitals, made orthogonal by Löwdin's method, and our own script averages over energy, so counts and shares are approximate.", "A shell's centre is the mean energy of the middle 80% of its filled states, over all its element's atoms, and its marks are the means around their 10% and 90% points. Its count includes its share of the bonds, so a formally empty shell has one too.", "What a shell has below the lowest energy that is counted, as in the 2s bands of N, O and F, is left out, so its count can be short.", "Energies are from the valence-band top, and states are counted down to −12 eV, or −17 for Ba 5p. A shell may have gaps between its marks, so its centre is a mean and needn't be a level. Weight in a distant band can pull a mark far out, and the centre too.", "The shares of the highest filled and the lowest empty state are means over any states that are degenerate with them. Those within 0.3 eV can differ, since a flatter band nearby can outweigh that state.", "The rest of the states lies in shells that aren't named, such as most elements' outer s, or in no orbital, as between the atoms. Most metals' empty p shells aren't projected on, so their neighbours' counts and shares take in part of that weight.", "The empty d shell of Ba is projected on for the shares, and not for the counts.", "The d shell of Ba is wide enough to take in part of the neighbours' states, so its weight in the filled states can be too high.", "These states are calculated without spin–orbit coupling, which would split Ba 5p and Hf 5d.", "The remaining notes are on the crystal's structure and ground state.", "In a wide-gap oxide of Ti, V, Nb, Ta, Mo or W, the gap in r²SCAN is typically 0 to 15% below the measured edge of absorption, by our tests."], "values": {"filled_shells": {"Ba 5p": {"electrons_per_atom": 5.9, "centre_eV": -10.39, "lower_mark_eV": -10.7, "upper_mark_eV": -9.0}, "Hf 5d": {"electrons_per_atom": 1.8, "centre_eV": -2.85, "lower_mark_eV": -5.3, "upper_mark_eV": -1.6}, "Ti 3d": {"electrons_per_atom": 2.0, "centre_eV": -2.81, "lower_mark_eV": -3.9, "upper_mark_eV": -1.7}, "O 2p": {"electrons_per_atom": 5.1, "centre_eV": -1.83, "lower_mark_eV": -3.6, "upper_mark_eV": -0.5}}, "shares_within_0.3_eV_of_the_valence_band_top_percent": {"O 2p": 96, "Ba 5d": 2, "the rest": 2}, "shares_within_0.3_eV_of_the_conduction_band_bottom_percent": {"Ti 3d": 70, "Hf 5d": 18, "O 2p": 6, "Ba 5d": 4, "the rest": 1}, "shares_of_the_highest_filled_state_percent": {"O 2p": 99, "the rest": 1}, "shares_of_the_lowest_empty_state_percent": {"Ti 3d": 64, "Hf 5d": 26, "Ba 5d": 7, "O 2p": 3, "the rest": 1}}, "structure": {"cell": {"a": 5.816, "c": 7.128}, "sites": [["Ba", "1a", 0, 0, 0], ["Ba", "2d", "1/3", "2/3", 0.3363], ["Hf", "2d", "1/3", "2/3", 0.8284], ["Ti", "1b", 0, 0, 0.5], ["O", "3e", 0.5, 0, 0], ["O", "6i", 0.162, 0.838, 0.6606]], "relaxed_in": "r²SCAN", "starting_structure": "a calculated one from the Alexandria database"}, "ground_state": {"method": "r²SCAN", "program": "our DFT code", "energy_above_hull_meV_per_atom": 5, "magnetic_order": "none"}, "notes_on_the_results": {"notes": ["The highest energy at which Ba 5p holds most of the states is −10.12 eV, and the next band begins 0.15 eV above that."]}, "run_times": {"this_property": ["Our DFT code, r²SCAN single point with density of states, 2 runs (15 atoms, 100 k-points, 968-point k-mesh for the density of states): 18 s each on 16 vCPUs (AMD EPYC).", "Of these, the runs added for the analysis of the shells (methods run: r²SCAN) used 4.8 vCPU-minutes.", "Of these, the runs added for the analysis of the band edges (methods run: r²SCAN) used 4.8 vCPU-minutes.", "A calculation may also rest on runs that weren't added for it."]}}